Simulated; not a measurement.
{"material": "amorphous SiO₂/largely crystalline HfO₂ with an oxide layer of 75% Sn and 25% Mg", "family": "dipole layers between amorphous silica and largely crystalline hafnia", "design": {"dopant": "Sn", "codopant": "Mg", "share": 25}, "added_cations_1e14_per_cm2": {"Mg": 1.81, "Sn": 5.44}, "method": "Learned potentials made this structure. NEP89 quenched the two films, and PET-MAD relaxed them, and then, with every mass set to 25 u, melted the middle of the stack at 5000 K, held it at 3200 K for 4.5 ps, cooled it to 1400 K in 9 ps and then to 100 K, and relaxed it. r²SCAN at 500 eV (PAW, Γ point, dipole correction) then relaxed it for up to 12 steps, towards 0.12 eV/Å. Atoms tagged 0 stayed where the potentials put them, and those tagged 2 moved as one body. The undoped stacks' and crystalline oxides' values were calculated beforehand in the DFT code, with the same PAW files. A threshold shift is the vacuum step of a blank, which is the same stack with a layer of HfO₂, less this stack's.", "check_against_measurements": "This method missed its check: for six elements, differences between mean shifts were 0.32 V off, where 0.25 was allowed and predicting no change gives 0.44. That supports a large change's direction, and not its size. The other quantities are unchecked. No measured shift was compared for Sn.", "limits": "There is no silicon channel, gate metal or fixed charge, and the layer was put at the interface by hand. The potentials have no explicit long-range electrostatics. PET-MAD's energies favour large dipoles more than r²SCAN's do, so it probably exaggerates differences between layers. The slab's free faces can set its gap. The melt's height is fixed by an assumed volume for each oxide, which the added thickness mostly repeats.", "note": "This is one small glass. Its step scatters from glass to glass by 0.6 to 1.2 V, depending on the layer, so only the mean of many is a prediction. A state's shares are as the DFT code divides it among the atoms, and another division would give other shares.", "zero_of_the_shifts": "The blank only adds HfO₂ to HfO₂, which should shift nothing, yet its vacuum step lies 0.26 ± 0.05 V from that of the stack with no layer, for an unknown cause. So the zero of these shifts is unsure by about that much, and those from the blank were mostly more negative than the measured ones. This layer's mean shift is negative from the blank and positive from the stack with no layer, so the calculation doesn't show which way it moves a threshold.", "threshold_shift_of_all_cells_V": {"mean": -0.098, "standard_error": 0.077, "cells": 116, "mean_from_the_stack_with_no_layer": 0.179}, "r2SCAN": {"vacuum_step_hafnia_less_silica_eV": -0.681, "slab_gap_eV": 3.101, "highest_filled_state_shares": {"O": 0.95, "Si": 0.0, "Hf": 0.04, "Sn": 0.0, "Mg": 0.0}, "lowest_empty_state_shares": {"O": 0.59, "Si": 0.03, "Hf": 0.04, "Sn": 0.34, "Mg": 0.01}, "threshold_shift_V": -0.904, "largest_force_left_eV_per_angstrom": 0.104, "dopants": {"Mg": {"effective_coordination_number": 3.59, "oxygen_bond_angstrom": 2.032, "share_of_its_oxygens_on_Si": 0.29, "share_of_its_oxygens_on_Hf": 0.71}, "Sn": {"effective_coordination_number": 4.94, "oxygen_bond_angstrom": 2.011, "share_of_its_oxygens_on_Si": 0.17, "share_of_its_oxygens_on_Hf": 0.75}}, "Si_O_Si_bridges": 46, "oxygens_on_one_Si": 5, "O_O_bonds": 0}, "structure_from_the_learned_potentials": {"cell_angstrom": [10.5, 10.5, 29.0], "elements": "O O Si O O O O Si O O O Si O O O Si O Si Si O O O O O O O Si O Si Si O O O Si O O Si O Si O Si O O O O Si O O Si O Si O O O O Si O O Si O O Si Si O O Si Si O Si Si O O O Hf O Hf O Hf Hf Hf Hf Hf O O O O O Hf O O O O O O O Hf O Hf O Hf O Hf O O Hf O Hf O Hf O O O Hf O O O O Hf O O O O O Hf O Hf Hf O O O Hf O Hf O O O O Hf O Hf O O O O O O O Sn Sn Mg O O Sn O O Sn Sn O O O O O O Mg Sn O", "tags": "0111011001111001111101001101100101010000011001100000110001111011000011011112221212222212111212112221222111221211112221221212112112111111222221211111111111111111111111", "positions_angstrom": [[8.967, 6.445, 8.308], [10.04, 0.055, 12.766], [2.312, 2.895, 11.75], [4.912, 6.678, 9.989], [9.405, 0.626, 8.194], [8.706, 6.11, 12.416], [9.324, 4.724, 10.404], [9.169, 3.607, 6.439], [5.308, 5.463, 5.48], [9.315, 4.436, 17.864], [9.557, 5.728, 14.759], [7.74, 7.305, 11.954], [2.181, 9.827, 12.182], [7.286, 8.563, 8.072], [1.901, 3.538, 7.721], [0.9, 0.246, 11.902], [8.429, 0.069, 10.72], [2.041, 4.363, 9.09], [9.607, 10.365, 9.599], [4.753, 10.274, 11.486], [4.008, 9.13, 7.561], [3.628, 4.664, 9.208], [6.119, 5.39, 7.913], [0.86, 5.498, 8.981], [3.863, 7.776, 11.922], [8.292, 8.663, 12.608], [3.455, 10.267, 8.556], [7.704, 3.679, 12.177], [3.476, 9.236, 11.353], [6.698, 5.622, 6.361], [3.082, 10.198, 5.399], [0.496, 0.309, 10.334], [2.336, 0.606, 7.732], [8.474, 10.258, 12.34], [7.866, 4.524, 6.014], [1.287, 1.774, 12.436], [9.377, 0.523, 6.567], [7.292, 7.122, 6.005], [1.704, 3.716, 6.118], [3.676, 7.601, 5.265], [1.979, 0.696, 6.137], [3.532, 2.026, 11.225], [6.209, 7.041, 12.473], [3.804, 6.419, 7.445], [4.608, 0.813, 9.079], [3.22, 4.824, 14.15], [7.449, 0.586, 13.205], [8.884, 2.026, 6.115], [8.414, 7.812, 8.982], [9.402, 3.874, 8.024], [4.685, 5.792, 8.636], [0.396, 0.261, 5.99], [1.648, 3.582, 10.466], [2.555, 3.832, 13.031], [2.661, 4.949, 5.555], [9.754, 5.168, 8.929], [0.123, 4.007, 5.757], [10.233, 3.859, 12.79], [6.129, 3.414, 11.888], [4.229, 5.807, 13.288], [7.688, 7.429, 10.361], [7.172, 8.71, 6.438], [9.039, 4.568, 11.976], [6.049, 2.196, 10.789], [8.358, 9.813, 6.069], [4.127, 9.036, 5.944], [3.829, 6.07, 5.862], [2.122, 2.226, 5.562], [4.871, 6.355, 11.657], [4.8, 1.192, 10.65], [5.762, 9.239, 5.772], [9.681, 8.778, 9.261], [2.273, 2.103, 17.862], [8.75, 4.433, 15.921], [5.676, 5.521, 18.61], [3.847, 9.479, 22.2], [0.345, 5.598, 23.68], [2.094, 1.642, 23.304], [3.828, 2.13, 16.549], [7.342, 4.235, 22.21], [5.665, 4.964, 16.71], [2.095, 6.894, 23.308], [9.085, 5.645, 21.728], [7.347, 8.042, 23.735], [9.083, 0.394, 21.717], [0.345, 8.04, 23.731], [4.188, 1.745, 19.903], [0.344, 4.232, 22.205], [6.974, 1.689, 19.328], [3.251, 8.514, 16.06], [10.202, 1.82, 18.897], [5.598, 8.364, 21.919], [3.191, 7.0, 18.66], [2.094, 5.644, 21.725], [0.699, 1.002, 15.286], [2.094, 5.649, 19.662], [7.342, 2.79, 23.733], [7.344, 9.481, 22.2], [9.091, 3.118, 21.916], [9.135, 5.528, 19.584], [9.094, 8.364, 21.916], [0.343, 9.48, 22.202], [7.339, 0.348, 23.674], [1.502, 9.885, 17.777], [7.577, 8.064, 17.025], [0.387, 9.804, 20.059], [9.09, 1.644, 23.302], [5.593, 3.118, 21.919], [2.479, 0.494, 19.362], [5.596, 5.646, 21.727], [8.887, 9.737, 18.116], [7.275, 9.73, 20.179], [8.778, 0.622, 19.572], [4.533, 6.346, 15.956], [3.846, 0.345, 23.673], [2.096, 3.115, 21.914], [0.345, 2.788, 23.726], [10.49, 8.542, 18.53], [5.592, 0.395, 21.715], [3.845, 8.039, 23.731], [7.446, 4.359, 20.114], [2.095, 8.365, 21.916], [8.725, 2.56, 14.816], [5.596, 6.894, 23.313], [3.762, 4.432, 20.131], [2.632, 6.601, 16.689], [5.592, 1.64, 23.303], [5.108, 3.203, 17.672], [5.537, 2.824, 13.274], [0.336, 0.347, 23.673], [5.562, 0.201, 19.557], [6.832, 3.752, 15.612], [5.54, 3.559, 19.588], [8.935, 8.538, 15.742], [0.415, 6.883, 19.658], [0.77, 7.451, 16.847], [7.341, 5.598, 23.69], [9.093, 6.895, 23.312], [3.841, 2.787, 23.733], [3.845, 4.231, 22.207], [2.092, 0.392, 21.72], [1.083, 8.696, 14.301], [3.844, 5.597, 23.682], [0.393, 4.345, 19.986], [3.805, 9.575, 20.061], [4.202, 0.402, 17.859], [3.408, 0.502, 15.361], [4.878, 9.735, 16.335], [10.351, 7.422, 15.02], [5.042, 7.324, 19.2], [0.248, 3.582, 15.912], [5.857, 8.856, 18.071], [1.75, 9.918, 15.738], [5.394, 4.756, 11.391], [8.646, 7.199, 18.574], [0.594, 3.286, 17.92], [6.839, 1.98, 14.494], [6.168, 8.579, 15.4], [5.784, 1.104, 15.919], [3.849, 3.829, 15.343], [7.381, 6.088, 16.459], [2.111, 5.752, 14.888], [1.896, 4.894, 17.777], [5.177, 7.288, 14.306], [0.118, 2.476, 14.2], [2.953, 9.383, 9.82]]}, "structure_after_r2SCAN": {"cell_angstrom": [10.5, 10.5, 29.0], "elements": "O O Si O O O O Si O O O Si O O O Si O Si Si O O O O O O O Si O Si Si O O O Si O O Si O Si O Si O O O O Si O O Si O Si O O O O Si O O Si O O Si Si O O Si Si O Si Si O O O Hf O Hf O Hf Hf Hf Hf Hf O O O O O Hf O O O O O O O Hf O Hf O Hf O Hf O O Hf O Hf O Hf O O O Hf O O O O Hf O O O O O Hf O Hf Hf O O O Hf O Hf O O O O Hf O Hf O O O O O O O Sn Sn Mg O O Sn O O Sn Sn O O O O O O Mg Sn O", "tags": "0111011001111001111101001101100101010000011001100000110001111011000011011112221212222212111212112221222111221211112221221212112112111111222221211111111111111111111111", "positions_angstrom": [[8.967, 6.445, 8.308], [10.059, 0.126, 12.751], [2.325, 2.953, 11.737], [4.855, 6.734, 9.966], [9.405, 0.626, 8.194], [8.669, 6.136, 12.399], [9.307, 4.744, 10.395], [9.169, 3.607, 6.439], [5.308, 5.463, 5.48], [9.401, 4.732, 17.724], [9.688, 5.975, 14.672], [7.756, 7.37, 11.946], [2.231, 9.952, 12.154], [7.286, 8.563, 8.072], [1.901, 3.538, 7.721], [0.914, 0.318, 11.891], [8.435, 0.119, 10.711], [2.041, 4.368, 9.085], [9.613, 10.381, 9.604], [4.791, 10.374, 11.485], [4.008, 9.13, 7.561], [3.629, 4.666, 9.213], [6.119, 5.39, 7.913], [0.86, 5.498, 8.981], [3.943, 7.907, 11.96], [8.341, 8.724, 12.579], [3.455, 10.267, 8.556], [7.742, 3.662, 12.177], [3.519, 9.336, 11.357], [6.698, 5.622, 6.361], [3.082, 10.198, 5.399], [0.506, 0.339, 10.322], [2.336, 0.606, 7.732], [8.493, 10.332, 12.336], [7.866, 4.524, 6.014], [1.299, 1.845, 12.43], [9.377, 0.523, 6.567], [7.292, 7.122, 6.005], [1.704, 3.716, 6.118], [3.676, 7.601, 5.265], [1.979, 0.696, 6.137], [3.557, 2.114, 11.194], [6.227, 7.147, 12.452], [3.804, 6.419, 7.445], [4.608, 0.813, 9.079], [3.213, 4.976, 14.058], [7.492, 0.696, 13.197], [8.884, 2.026, 6.115], [8.414, 7.812, 8.982], [9.402, 3.874, 8.024], [4.685, 5.792, 8.636], [0.396, 0.261, 5.99], [1.626, 3.585, 10.444], [2.542, 3.936, 12.984], [2.661, 4.949, 5.555], [9.754, 5.168, 8.929], [0.123, 4.007, 5.757], [10.249, 3.951, 12.781], [6.162, 3.475, 11.82], [4.246, 5.882, 13.165], [7.678, 7.445, 10.352], [7.172, 8.71, 6.438], [9.039, 4.611, 11.967], [6.066, 2.28, 10.7], [8.358, 9.813, 6.069], [4.127, 9.036, 5.944], [3.829, 6.07, 5.862], [2.122, 2.226, 5.562], [4.915, 6.426, 11.63], [4.819, 1.269, 10.623], [5.762, 9.239, 5.772], [9.674, 8.787, 9.275], [2.363, 2.396, 17.775], [8.83, 4.688, 15.795], [5.739, 5.832, 18.456], [3.937, 9.792, 22.07], [0.435, 5.911, 23.55], [2.184, 1.956, 23.174], [3.936, 2.384, 16.477], [7.432, 4.548, 22.08], [5.769, 5.259, 16.555], [2.185, 7.208, 23.178], [9.175, 5.958, 21.598], [7.437, 8.356, 23.605], [9.173, 0.707, 21.587], [0.435, 8.354, 23.601], [4.293, 2.053, 19.762], [0.434, 4.545, 22.076], [7.088, 1.98, 19.202], [3.363, 8.763, 15.925], [10.253, 2.121, 18.743], [5.688, 8.678, 21.789], [3.256, 7.287, 18.508], [2.184, 5.957, 21.595], [0.635, 1.112, 15.313], [2.191, 5.942, 19.54], [7.432, 3.103, 23.603], [7.434, 9.794, 22.07], [9.181, 3.432, 21.786], [9.223, 5.827, 19.453], [9.184, 8.678, 21.786], [0.434, 9.793, 22.072], [7.429, 0.661, 23.544], [1.635, 10.138, 17.72], [7.671, 8.338, 16.873], [0.377, 10.116, 19.939], [9.18, 1.957, 23.172], [5.683, 3.431, 21.789], [2.614, 0.786, 19.25], [5.686, 5.96, 21.597], [8.98, 9.998, 17.945], [7.372, 10.011, 20.04], [8.896, 0.871, 19.434], [4.571, 6.569, 15.796], [3.936, 0.658, 23.543], [2.186, 3.428, 21.784], [0.435, 3.101, 23.596], [10.576, 8.821, 18.431], [5.682, 0.708, 21.585], [3.935, 8.352, 23.601], [7.533, 4.682, 19.974], [2.185, 8.678, 21.786], [8.786, 2.709, 14.844], [5.686, 7.207, 23.183], [3.851, 4.743, 19.993], [2.689, 6.856, 16.552], [5.682, 1.954, 23.173], [5.26, 3.488, 17.526], [5.534, 2.88, 13.185], [0.426, 0.66, 23.543], [5.686, 0.516, 19.432], [6.901, 4.061, 15.371], [5.639, 3.886, 19.448], [8.967, 8.792, 15.53], [0.5, 7.166, 19.54], [0.845, 7.77, 16.714], [7.431, 5.911, 23.56], [9.183, 7.208, 23.182], [3.931, 3.1, 23.603], [3.935, 4.544, 22.077], [2.182, 0.705, 21.59], [1.215, 8.925, 14.215], [3.934, 5.91, 23.552], [0.494, 4.63, 19.842], [3.923, 9.865, 19.941], [4.286, 0.66, 17.755], [3.462, 0.785, 15.266], [4.969, 10.0, 16.22], [10.427, 7.696, 14.888], [5.102, 7.649, 19.039], [0.343, 3.8, 15.804], [5.962, 9.145, 17.919], [1.853, 10.141, 15.68], [5.524, 4.858, 11.322], [8.742, 7.481, 18.426], [0.678, 3.577, 17.812], [6.92, 2.19, 14.408], [6.193, 8.797, 15.259], [5.882, 1.341, 15.854], [3.868, 4.032, 15.251], [7.489, 6.346, 16.338], [2.151, 5.977, 14.76], [1.966, 5.184, 17.642], [5.076, 7.592, 14.148], [0.158, 2.592, 14.2], [2.977, 9.395, 9.828]]}, "run_times": ["melt and quench of 2 cells with the learned potential PET-MAD, 64 runs (166 atoms): 2,126 to 6,181 s each on 4 vCPUs (AMD EPYC, Intel Xeon).", "r²SCAN relaxation, 127 runs (166 atoms): 137 to 1,280 s each on 16 vCPUs (AMD EPYC, Intel Xeon).", "HSE06 single point, 4 runs (166 atoms): 487 to 764 s each on 16 vCPUs (AMD EPYC, Intel Xeon)."]}